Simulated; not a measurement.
{"material": "amorphous SiO₂/largely crystalline HfO₂ with an oxide layer of 75% Yb and 25% Ti", "family": "dipole layers between amorphous silica and largely crystalline hafnia", "design": {"dopant": "Ti", "codopant": "Yb", "share": 75}, "added_cations_1e14_per_cm2": {"Ti": 1.81, "Yb": 5.44}, "method": "Learned potentials made this structure. NEP89 quenched the two films, and PET-MAD relaxed them, and then, with every mass set to 25 u, melted the middle of the stack at 5000 K, held it at 3200 K for 4.5 ps, cooled it to 1400 K in 9 ps and then to 100 K, and relaxed it. r²SCAN in VASP at 420 eV (PAW, Γ point, dipole correction) then relaxed it for up to 12 steps, towards 0.12 eV/Å. Atoms tagged 0 stayed where the potentials put them, and those tagged 2 moved as one body. A threshold shift is the vacuum step of a blank, which is the same stack with a layer of HfO₂, less this stack's. The learned potential is poor for open 4f shells, so it melted Lu in place of Yb, and only the DFT relaxation tells the two apart. There Yb is trivalent, with its 4f electrons held in the core, so their levels are left out of the gap. Our DFT code has no PAW file of Eu, Gd or Yb with 4f in the core, so VASP calculated these cells. The undoped ones are our DFT code's.", "check_against_measurements": "This method missed its check: for six elements, differences between mean shifts were 0.32 V off, where 0.25 was allowed and predicting no change gives 0.44. That supports a large change's direction, and not its size. The other quantities are unchecked. Measured with Ti alone, in other stacks: about +0.25 V for 1 nm of its oxide (Maeng et al., Applied Physics Letters 96, 082905, 2010). No measured shift was compared for Yb.", "limits": "There is no silicon channel, gate metal or fixed charge, and the layer was put at the interface by hand. The potentials have no explicit long-range electrostatics. PET-MAD's energies favour large dipoles more than r²SCAN's do, so it probably exaggerates differences between layers. The slab's free faces can set its gap. The melt's height is fixed by an assumed volume for each oxide, which the added thickness mostly repeats.", "note": "This is one small glass. Its step scatters from glass to glass by 0.6 to 1.2 V, depending on the layer, so only the mean of many is a prediction. A state's shares are of its weight inside VASP's PAW spheres, and another division would give other shares.", "zero_of_the_shifts": "The blank only adds HfO₂ to HfO₂, which should shift nothing, yet its vacuum step lies 0.26 ± 0.05 V from that of the stack with no layer, for an unknown cause. So the zero of these shifts is unsure by about that much, and those from the blank were mostly more negative than the measured ones. This layer's mean shift is negative from the blank and positive from the stack with no layer, so the calculation doesn't show which way it moves a threshold.", "threshold_shift_of_all_cells_V": {"mean": -0.137, "standard_error": 0.068, "cells": 126, "mean_from_the_stack_with_no_layer": 0.123}, "r2SCAN": {"vacuum_step_hafnia_less_silica_eV": -1.484, "slab_gap_eV": 3.362, "highest_filled_state_shares": {"O": 0.97, "Si": 0.0, "Hf": 0.0, "Yb": 0.02, "Ti": 0.0}, "lowest_empty_state_shares": {"O": 0.09, "Si": 0.0, "Hf": 0.02, "Yb": 0.02, "Ti": 0.87}, "threshold_shift_V": -0.135, "largest_force_left_eV_per_angstrom": 0.091, "dopants": {"Ti": {"effective_coordination_number": 4.95, "oxygen_bond_angstrom": 1.907, "share_of_its_oxygens_on_Si": 0.25, "share_of_its_oxygens_on_Hf": 0.5}, "Yb": {"effective_coordination_number": 5.48, "oxygen_bond_angstrom": 2.205, "share_of_its_oxygens_on_Si": 0.32, "share_of_its_oxygens_on_Hf": 0.71}}, "Si_O_Si_bridges": 42, "oxygens_on_one_Si": 12, "O_O_bonds": 0}, "structure_from_the_learned_potentials": {"cell_angstrom": [10.5, 10.5, 29.0], "elements": "O O O O O O Si Si O Si Si O Si Si O O O Si O O O O O Si O Si O O O O O O Si O O Si Si Si O Si O O O O Si O O O Si O O Si Si Si O Si O O O Si O Si O O O Si O O O Si O O O Hf O Hf O O Hf O O O O O Hf Hf O O O O O O Hf O Hf O O O O Hf O O O O O O Hf Hf Hf Hf O O Hf O O O Hf Hf O O O Hf O O O Hf Hf Hf O Hf O O O Hf Hf O O Hf O O O O O Hf O Yb O O O O O Yb Yb Yb Ti O Ti Yb O Yb O O O O O", "tags": "010010110101110000001111100001100101110110010101000011100010001111111111211221122212122212112112111122211112121122222122212122222121121112112111111111111111111111111", "positions_angstrom": [[6.141, 8.973, 7.303], [9.489, 8.141, 11.378], [9.391, 1.949, 9.063], [10.166, 5.298, 6.257], [1.029, 7.745, 9.822], [6.963, 2.756, 8.415], [8.378, 3.218, 9.183], [9.198, 9.566, 12.061], [1.742, 6.793, 5.485], [4.546, 8.683, 10.467], [8.683, 5.002, 6.863], [8.872, 0.298, 11.073], [5.431, 4.416, 12.567], [2.662, 8.027, 12.899], [5.403, 3.307, 6.458], [3.148, 7.397, 7.662], [1.824, 9.548, 7.986], [3.17, 6.574, 6.257], [3.683, 3.306, 8.435], [4.172, 9.455, 9.052], [5.84, 9.344, 11.193], [8.541, 1.683, 13.824], [8.449, 7.722, 17.828], [2.698, 3.598, 9.76], [4.949, 7.152, 10.182], [0.199, 6.823, 6.007], [8.494, 9.266, 6.579], [4.538, 7.1, 5.529], [6.724, 8.22, 5.008], [0.402, 3.439, 12.271], [1.374, 3.745, 14.697], [7.877, 6.436, 6.642], [0.592, 8.653, 8.573], [1.042, 3.831, 9.686], [10.077, 9.801, 9.056], [9.038, 0.424, 9.481], [0.291, 7.196, 11.148], [6.34, 9.773, 12.66], [7.638, 0.006, 8.817], [5.831, 8.65, 15.457], [2.868, 2.468, 10.87], [3.407, 5.007, 6.509], [8.854, 4.558, 8.436], [10.272, 5.704, 11.023], [5.357, 8.448, 5.946], [5.853, 5.742, 13.362], [4.016, 9.436, 6.288], [2.154, 9.116, 14.049], [8.147, 7.855, 5.797], [7.968, 3.675, 6.178], [6.979, 1.038, 6.47], [7.304, 10.127, 7.291], [0.846, 10.052, 14.243], [4.819, 5.578, 9.898], [4.034, 3.828, 13.024], [4.506, 4.257, 7.424], [0.11, 7.644, 7.409], [5.345, 5.358, 8.338], [5.585, 9.109, 13.904], [3.329, 9.028, 7.736], [9.567, 7.525, 5.029], [6.842, 2.643, 6.806], [6.592, 3.409, 13.281], [7.893, 9.404, 12.992], [3.375, 8.726, 11.613], [6.945, 1.889, 13.687], [3.274, 5.114, 10.127], [3.527, 7.113, 13.887], [5.678, 4.675, 10.966], [10.423, 4.106, 10.865], [10.497, 9.99, 12.886], [10.375, 9.683, 15.517], [10.402, 3.7, 23.99], [7.171, 9.182, 18.351], [3.26, 5.747, 16.39], [10.4, 10.39, 22.465], [5.151, 9.272, 22.178], [6.894, 5.428, 20.347], [3.333, 4.64, 18.528], [5.15, 6.55, 21.979], [5.151, 4.02, 22.169], [6.899, 3.701, 23.988], [1.788, 3.679, 17.253], [8.65, 9.275, 22.172], [5.321, 1.423, 19.825], [6.9, 5.139, 22.459], [10.403, 6.506, 23.93], [10.398, 1.257, 23.942], [1.875, 0.8, 17.867], [1.65, 9.27, 22.173], [8.604, 4.983, 18.499], [8.593, 5.061, 14.598], [1.65, 7.798, 23.562], [3.451, 0.539, 20.135], [1.542, 1.948, 16.223], [8.651, 4.025, 22.176], [8.456, 0.336, 18.028], [3.38, 5.559, 20.338], [6.323, 7.13, 15.665], [6.77, 5.347, 15.04], [5.158, 1.299, 21.981], [8.65, 6.552, 21.976], [3.398, 8.946, 23.992], [4.772, 3.047, 18.564], [5.142, 5.611, 18.383], [2.125, 3.301, 19.628], [5.239, 2.153, 16.621], [1.65, 2.551, 23.567], [6.694, 4.35, 18.651], [5.15, 7.799, 23.565], [10.411, 5.374, 20.346], [1.337, 7.281, 12.363], [10.403, 5.137, 22.459], [3.401, 6.504, 23.934], [1.655, 6.547, 21.976], [10.399, 8.947, 23.989], [3.4, 10.384, 22.464], [8.694, 6.715, 19.738], [6.9, 6.507, 23.933], [6.901, 8.948, 23.991], [8.652, 1.305, 21.981], [1.549, 1.444, 19.791], [1.652, 4.018, 22.172], [10.382, 5.356, 16.77], [3.402, 3.698, 23.989], [3.402, 5.136, 22.459], [8.65, 7.802, 23.561], [5.152, 2.553, 23.563], [3.403, 1.256, 23.933], [8.724, 1.24, 19.795], [1.647, 1.298, 21.984], [6.873, 0.114, 20.226], [10.458, 7.792, 19.328], [6.901, 10.39, 22.466], [0.13, 4.364, 18.587], [10.419, 0.215, 20.358], [6.536, 1.515, 15.236], [8.651, 2.552, 23.568], [7.097, 2.598, 19.602], [10.165, 2.486, 19.161], [6.905, 1.258, 23.941], [1.211, 6.844, 15.278], [3.558, 2.102, 15.759], [1.677, 7.05, 20.005], [1.668, 5.851, 18.435], [8.638, 0.537, 15.845], [7.219, 8.004, 20.055], [8.826, 3.623, 10.706], [6.346, 3.928, 16.541], [5.31, 0.625, 17.952], [4.314, 8.849, 16.054], [5.167, 7.103, 19.913], [2.375, 2.665, 12.871], [9.757, 3.424, 14.176], [1.494, 5.119, 15.904], [1.456, 1.066, 14.314], [2.982, 7.469, 15.676], [3.507, 9.565, 18.092], [6.987, 9.531, 16.202], [10.49, 7.703, 16.959], [5.34, 8.539, 18.367], [2.04, 8.356, 17.129], [10.034, 2.187, 16.052], [3.183, 8.255, 19.808], [6.18, 0.892, 12.688]]}, "structure_after_r2SCAN": {"cell_angstrom": [10.5, 10.5, 29.0], "elements": "O O O O O O Si Si O Si Si O Si Si O O O Si O O O O O Si O Si O O O O O O Si O O Si Si Si O Si O O O O Si O O O Si O O Si Si Si O Si O O O Si O Si O O O Si O O O Si O O O Hf O Hf O O Hf O O O O O Hf Hf O O O O O O Hf O Hf O O O O Hf O O O O O O Hf Hf Hf Hf O O Hf O O O Hf Hf O O O Hf O O O Hf Hf Hf O Hf O O O Hf Hf O O Hf O O O O O Hf O Yb O O O O O Yb Yb Yb Ti O Ti Yb O Yb O O O O O", "tags": "010010110101110000001111100001100101110110010101000011100010001111111111211221122212122212112112111122211112121122222122212122222121121112112111111111111111111111111", "positions_angstrom": [[6.141, 8.973, 7.303], [9.602, 8.262, 11.516], [9.391, 1.949, 9.063], [10.166, 5.298, 6.257], [1.04, 7.772, 9.838], [6.963, 2.756, 8.415], [8.388, 3.222, 9.192], [9.258, 9.706, 12.13], [1.742, 6.793, 5.485], [4.586, 8.782, 10.488], [8.683, 5.002, 6.863], [8.884, 0.354, 11.066], [5.578, 4.667, 12.564], [2.7, 8.261, 12.922], [5.403, 3.307, 6.458], [3.148, 7.397, 7.662], [1.824, 9.548, 7.986], [3.17, 6.574, 6.257], [3.683, 3.306, 8.435], [4.172, 9.455, 9.052], [5.861, 9.483, 11.225], [8.586, 1.892, 13.867], [8.547, 8.353, 17.88], [2.735, 3.667, 9.769], [4.976, 7.246, 10.197], [0.199, 6.823, 6.007], [8.494, 9.266, 6.579], [4.538, 7.1, 5.529], [6.724, 8.22, 5.008], [0.487, 3.542, 12.256], [1.4, 4.141, 14.678], [7.877, 6.436, 6.642], [0.592, 8.653, 8.573], [1.078, 3.902, 9.671], [10.077, 9.801, 9.056], [9.042, 0.425, 9.475], [0.356, 7.279, 11.215], [6.394, 9.981, 12.662], [7.638, 0.006, 8.817], [5.972, 9.035, 15.502], [2.926, 2.622, 10.958], [3.407, 5.007, 6.509], [8.854, 4.558, 8.436], [10.32, 5.784, 11.09], [5.357, 8.448, 5.946], [5.998, 6.011, 13.344], [4.016, 9.436, 6.288], [2.202, 9.438, 13.995], [8.147, 7.855, 5.797], [7.968, 3.675, 6.178], [6.979, 1.038, 6.47], [7.304, 10.127, 7.291], [0.912, 10.394, 14.266], [4.853, 5.677, 9.884], [4.183, 4.098, 13.058], [4.506, 4.257, 7.424], [0.11, 7.644, 7.409], [5.345, 5.358, 8.338], [5.628, 9.44, 13.958], [3.329, 9.028, 7.736], [9.567, 7.525, 5.029], [6.842, 2.643, 6.806], [6.765, 3.651, 13.16], [7.926, 9.542, 13.022], [3.398, 8.894, 11.604], [6.996, 2.144, 13.671], [3.313, 5.188, 10.096], [3.606, 7.429, 13.949], [5.767, 4.847, 10.952], [10.468, 4.187, 10.853], [10.52, 10.273, 12.938], [10.437, 10.06, 15.553], [10.492, 4.472, 23.997], [7.26, 9.817, 18.419], [3.276, 6.161, 16.428], [10.491, 11.163, 22.472], [5.241, 10.044, 22.184], [6.952, 6.118, 20.347], [3.383, 5.271, 18.515], [5.24, 7.322, 21.985], [5.242, 4.793, 22.175], [6.989, 4.473, 23.994], [1.786, 4.211, 17.258], [8.741, 10.048, 22.179], [5.391, 2.09, 19.818], [6.991, 5.911, 22.465], [10.493, 7.279, 23.937], [10.489, 2.029, 23.949], [1.964, 1.39, 17.916], [1.74, 10.043, 22.18], [8.673, 5.628, 18.555], [8.765, 5.363, 14.515], [1.74, 8.57, 23.569], [3.529, 1.237, 20.183], [1.608, 2.461, 16.254], [8.742, 4.798, 22.183], [8.516, 0.958, 18.065], [3.452, 6.233, 20.333], [6.596, 7.551, 15.646], [6.98, 5.772, 15.0], [5.248, 2.072, 21.988], [8.741, 7.325, 21.982], [3.488, 9.719, 23.999], [4.826, 3.688, 18.561], [5.194, 6.239, 18.372], [2.141, 3.977, 19.626], [5.304, 2.74, 16.612], [1.741, 3.324, 23.574], [6.765, 5.012, 18.654], [5.24, 8.572, 23.572], [10.493, 6.07, 20.37], [1.431, 7.401, 12.408], [10.493, 5.909, 22.466], [3.491, 7.276, 23.941], [1.745, 7.32, 21.983], [10.489, 9.72, 23.996], [3.491, 11.157, 22.471], [8.779, 7.381, 19.751], [6.99, 7.279, 23.94], [6.991, 9.721, 23.998], [8.742, 2.077, 21.988], [1.628, 2.105, 19.81], [1.743, 4.791, 22.179], [10.414, 5.886, 16.802], [3.492, 4.47, 23.996], [3.492, 5.909, 22.466], [8.74, 8.575, 23.567], [5.242, 3.325, 23.57], [3.493, 2.028, 23.94], [8.788, 1.92, 19.801], [1.737, 2.07, 21.991], [6.954, 0.818, 20.259], [10.558, 8.442, 19.335], [6.991, 11.163, 22.473], [0.199, 4.996, 18.632], [10.493, 0.936, 20.388], [6.518, 1.964, 15.233], [8.741, 3.325, 23.574], [7.162, 3.268, 19.592], [10.22, 3.128, 19.138], [6.995, 2.03, 23.948], [1.259, 7.327, 15.295], [3.608, 2.624, 15.776], [1.761, 7.685, 19.997], [1.719, 6.476, 18.433], [8.723, 0.942, 15.888], [7.32, 8.681, 20.093], [8.882, 3.672, 10.698], [6.478, 4.471, 16.545], [5.373, 1.265, 17.961], [4.462, 9.158, 16.13], [5.24, 7.742, 19.907], [2.498, 2.953, 12.955], [9.821, 3.666, 14.093], [1.477, 5.574, 15.86], [1.541, 1.397, 14.388], [3.064, 7.893, 15.711], [3.58, 10.157, 18.059], [7.053, 10.009, 16.246], [10.604, 8.225, 16.996], [5.432, 9.226, 18.443], [2.138, 8.917, 17.082], [10.114, 2.573, 16.01], [3.239, 8.908, 19.763], [6.28, 1.108, 12.669]]}, "run_times": ["melt and quench of 2 cells with the learned potential PET-MAD, 64 runs (165 atoms): 2,220 to 6,643 s each on 4 vCPUs (AMD EPYC, Intel Xeon).", "r²SCAN relaxation in VASP, 127 runs (165 atoms): 1,233 to 15,288 s each on 16 vCPUs (AMD EPYC, Intel Xeon).", "HSE06 single point in VASP, 4 runs (165 atoms): 1,239 to 1,842 s each on 16 vCPUs (AMD EPYC, Intel Xeon)."]}